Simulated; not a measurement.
{"material": "amorphous SiO₂/largely crystalline HfO₂ with an oxide layer of 50% Pa and 50% Ta, at 3.6×10¹⁴ cations/cm²", "family": "thinner and thicker dipole layers between amorphous silica and largely crystalline hafnia", "design": {"dopant": "Ta", "codopant": "Pa", "share": 50, "cations": 4}, "added_cations_1e14_per_cm2": {"Pa": 1.81, "Ta": 1.81}, "method": "Learned potentials made this structure. NEP89 quenched the two films, and PET-MAD relaxed them, and then, with every mass set to 25 u, melted the middle of the stack at 5000 K, held it at 3200 K for 4.5 ps, cooled it to 1400 K in 9 ps and then to 100 K, and relaxed it. r²SCAN at 500 eV (PAW, Γ point, dipole correction) then relaxed it for up to 12 steps, towards 0.12 eV/Å. Atoms tagged 0 stayed where the potentials put them, and those tagged 2 moved as one body. The undoped stacks' and crystalline oxides' values were calculated beforehand in the DFT code, with the same PAW files. A threshold shift is the vacuum step of a blank, which is the same stack with a layer of HfO₂, less this stack's. The blank's layer has as many cations as this one. What HSE06 adds to the blank is taken from a blank with eight. No cell was tested for whether bonds still join the silica to the hafnia.", "check_against_measurements": "At this dose the method failed its check. With La, Al and Y, mean shifts from the blank were 0.165 V off, where predicting no shift gives 0.166, though the three came out in the measured order. From the stack with no layer, which wasn't the check's zero, they were 0.05 V off. The measured values were interpolated or scaled from other doses, and the other elements and quantities are unchecked at this one. No measured shift was compared for Pa. Measured with Ta alone, in other stacks: about +0.1 V from a cap of unknown dose (Sato et al., VLSI Symposium 2008).", "limits": "There is no silicon channel, gate metal or fixed charge, and the layer was put at the interface by hand. The potentials have no explicit long-range electrostatics. PET-MAD's energies favour large dipoles more than r²SCAN's do, so it probably exaggerates differences between layers. The slab's free faces can set its gap. The melt's height is fixed by an assumed volume for each oxide, which the added thickness mostly repeats.", "note": "This is one small glass. Its step scatters from glass to glass by 0.6 to 1.2 V, depending on the layer, so only the mean of many is a prediction. A state's shares are as the DFT code divides it among the atoms, and another division would give other shares.", "zero_of_the_shifts": "The blank only adds HfO₂ to HfO₂, which should shift nothing, yet its vacuum step lies 0.21 ± 0.05 V from that of the stack with no layer, for an unknown cause. So the zero of these shifts is unsure by about that much, and those from the blank were mostly more negative than the measured ones.", "threshold_shift_of_all_cells_V": {"mean": -0.216, "standard_error": 0.064, "cells": 125, "mean_from_the_stack_with_no_layer": -0.003}, "r2SCAN": {"vacuum_step_hafnia_less_silica_eV": -1.373, "slab_gap_eV": 2.936, "highest_filled_state_shares": {"Si": 0.0, "O": 0.93, "Hf": 0.05, "Ta": 0.0, "Pa": 0.02}, "lowest_empty_state_shares": {"Si": 0.0, "O": 0.1, "Hf": 0.01, "Ta": 0.01, "Pa": 0.88}, "threshold_shift_V": 0.685, "largest_force_left_eV_per_angstrom": 0.073, "dopants": {"Pa": {"effective_coordination_number": 5.19, "oxygen_bond_angstrom": 2.169, "share_of_its_oxygens_on_Si": 0.08, "share_of_its_oxygens_on_Hf": 0.83}, "Ta": {"effective_coordination_number": 5.23, "oxygen_bond_angstrom": 1.938, "share_of_its_oxygens_on_Si": 0.36, "share_of_its_oxygens_on_Hf": 0.64}}, "Si_O_Si_bridges": 44, "oxygens_on_one_Si": 8, "O_O_bonds": 0}, "structure_from_the_learned_potentials": {"cell_angstrom": [10.5, 10.5, 28.0], "elements": "Si O O O O O O O O O Si O Si O O Si Si Si O O O O Si O O O O O Si O O Si O O O Si Si O O O O O O O O Si O Si O O Si Si Si O Si Si Si Si O O Si O O Si O O O Si O O Si O O O Hf Hf Hf O O Hf Hf O O O O Hf O O O Hf O O Hf O O O Hf O O Hf Hf Hf O Hf O O O O Hf O Hf O O O Hf Hf O O O O Hf O Hf O Hf O O O O Hf O O O O O O O Hf O O O O Hf Hf O O O O O O Ta Ta O O O Pa Pa O", "tags": "10111111100010110000100100100100111111000100100010111111100011001100011121121111111122221112121212122121122122222111212221212212122211211121122211111111111111", "positions_angstrom": [[6.78, 4.292, 11.419], [1.604, 3.578, 8.488], [8.994, 1.693, 9.379], [10.358, 3.443, 10.604], [7.605, 5.6, 11.85], [8.136, 9.744, 9.735], [0.144, 9.374, 12.579], [6.051, 4.58, 9.978], [6.899, 0.273, 11.925], [5.848, 6.997, 8.851], [1.526, 3.075, 6.955], [8.261, 9.441, 5.224], [9.194, 2.354, 10.822], [1.726, 1.472, 6.89], [9.921, 6.733, 11.657], [0.816, 6.743, 10.854], [8.939, 3.014, 5.87], [4.393, 4.19, 6.897], [9.164, 0.213, 7.347], [5.529, 4.785, 5.838], [3.734, 0.806, 10.233], [5.599, 0.946, 6.052], [9.341, 0.075, 5.729], [8.719, 7.417, 13.959], [7.541, 5.536, 7.408], [2.897, 3.779, 6.291], [5.546, 9.314, 10.319], [0.413, 10.182, 5.467], [8.28, 0.438, 8.667], [1.545, 4.572, 17.087], [4.138, 5.215, 8.13], [7.196, 8.347, 5.856], [1.385, 5.369, 10.277], [7.56, 8.192, 11.643], [0.765, 10.329, 10.131], [0.494, 0.16, 11.713], [1.466, 9.127, 9.288], [5.684, 4.089, 12.563], [1.435, 9.415, 7.707], [3.192, 10.084, 5.819], [8.231, 4.339, 5.166], [9.785, 1.238, 11.84], [5.116, 2.912, 7.593], [6.744, 0.899, 8.382], [8.383, 6.743, 9.598], [7.1, 5.345, 5.848], [7.702, 2.66, 6.894], [7.386, 6.855, 8.352], [2.995, 8.886, 9.785], [7.171, 6.848, 5.168], [1.33, 3.791, 10.056], [5.0, 5.704, 9.416], [3.104, 1.614, 11.476], [7.826, 3.044, 11.342], [4.242, 9.903, 9.612], [8.362, 6.854, 11.227], [7.031, 9.535, 10.92], [1.708, 10.411, 6.451], [7.702, 8.119, 7.385], [9.097, 1.572, 5.078], [4.518, 8.317, 14.026], [1.443, 7.599, 17.248], [4.488, 10.1, 8.048], [6.295, 1.896, 7.191], [0.691, 7.76, 9.612], [1.908, 0.803, 12.257], [5.653, 8.899, 5.874], [4.717, 10.113, 6.439], [10.487, 3.394, 6.381], [2.473, 3.012, 10.918], [3.418, 6.498, 12.063], [4.01, 6.052, 10.633], [4.74, 5.995, 22.922], [3.491, 6.064, 18.093], [0.067, 8.241, 14.199], [6.179, 9.498, 21.395], [10.309, 2.414, 17.626], [9.451, 4.322, 17.383], [9.536, 8.009, 18.167], [7.566, 0.831, 18.767], [2.679, 7.875, 18.847], [7.164, 10.085, 14.672], [4.236, 4.422, 15.556], [8.879, 5.928, 19.198], [2.298, 5.997, 22.87], [0.928, 2.497, 21.39], [9.991, 9.496, 22.921], [5.064, 0.748, 21.104], [6.391, 5.979, 19.289], [1.883, 1.14, 15.368], [9.32, 0.456, 17.735], [10.313, 7.747, 21.107], [5.922, 0.678, 13.591], [5.065, 7.746, 21.108], [1.912, 7.131, 11.988], [10.314, 4.248, 21.106], [0.15, 9.483, 17.266], [2.298, 2.497, 22.863], [3.382, 7.749, 15.032], [8.844, 4.245, 22.499], [6.182, 2.496, 21.4], [7.743, 4.249, 18.785], [9.991, 5.996, 22.921], [7.569, 7.574, 18.8], [3.767, 9.496, 18.604], [5.064, 4.245, 21.107], [2.34, 0.744, 20.908], [6.648, 4.04, 17.103], [0.93, 5.997, 21.395], [2.298, 9.5, 22.868], [3.592, 4.244, 22.496], [7.549, 2.499, 22.877], [7.592, 4.242, 20.914], [4.307, 7.738, 12.54], [2.569, 4.314, 18.845], [10.33, 6.101, 17.87], [7.592, 0.752, 20.915], [1.151, 2.693, 19.172], [7.591, 7.746, 20.914], [4.739, 9.496, 22.919], [3.592, 0.745, 22.493], [6.346, 2.502, 19.277], [6.178, 5.995, 21.397], [1.178, 9.725, 15.28], [3.593, 7.745, 22.497], [7.549, 9.5, 22.868], [6.818, 9.459, 19.246], [2.342, 4.248, 20.909], [1.247, 9.449, 19.217], [8.844, 7.746, 22.498], [9.992, 2.495, 22.919], [10.313, 0.746, 21.104], [3.355, 5.291, 13.179], [0.851, 6.501, 14.889], [4.74, 2.494, 22.922], [6.474, 0.967, 17.12], [5.894, 7.67, 14.514], [2.803, 0.721, 18.734], [7.549, 5.998, 22.87], [8.806, 2.506, 18.998], [1.177, 5.948, 19.331], [2.342, 7.746, 20.913], [0.929, 9.497, 21.394], [8.845, 0.746, 22.498], [4.342, 1.884, 12.484], [2.688, 2.659, 14.243], [3.586, 1.226, 16.603], [7.25, 7.552, 16.832], [5.614, 2.383, 14.659], [0.296, 2.191, 15.682], [4.244, 3.58, 13.771], [7.578, 8.302, 15.144], [4.458, 9.929, 13.965], [3.706, 2.666, 18.736], [1.33, 0.747, 17.416], [5.251, 2.604, 16.942], [2.633, 5.98, 15.82], [9.42, 8.911, 15.744]]}, "structure_after_r2SCAN": {"cell_angstrom": [10.5, 10.5, 28.0], "elements": "Si O O O O O O O O O Si O Si O O Si Si Si O O O O Si O O O O O Si O O Si O O O Si Si O O O O O O O O Si O Si O O Si Si Si O Si Si Si Si O O Si O O Si O O O Si O O Si O O O Hf Hf Hf O O Hf Hf O O O O Hf O O O Hf O O Hf O O O Hf O O Hf Hf Hf O Hf O O O O Hf O Hf O O O Hf Hf O O O O Hf O Hf O Hf O O O O Hf O O O O O O O Hf O O O O Hf Hf O O O O O O Ta Ta O O O Pa Pa O", "tags": "10111111100010110000100100100100111111000100100010111111100011001100011121121111111122221112121212122121122122222111212221212212122211211121122211111111111111", "positions_angstrom": [[6.854, 4.347, 11.398], [1.604, 3.578, 8.488], [8.989, 1.691, 9.398], [10.419, 3.444, 10.595], [7.695, 5.639, 11.828], [8.166, 9.728, 9.712], [0.384, 9.489, 12.635], [6.086, 4.596, 9.97], [6.996, 0.322, 11.9], [5.848, 6.997, 8.851], [1.526, 3.075, 6.955], [8.261, 9.441, 5.224], [9.245, 2.37, 10.823], [1.726, 1.472, 6.89], [9.975, 6.8, 11.654], [0.882, 6.798, 10.878], [8.939, 3.014, 5.87], [4.393, 4.19, 6.897], [9.164, 0.213, 7.347], [5.529, 4.785, 5.838], [3.893, 0.923, 10.22], [5.599, 0.946, 6.052], [9.341, 0.075, 5.729], [8.975, 7.723, 14.116], [7.541, 5.536, 7.408], [2.897, 3.779, 6.291], [5.593, 9.344, 10.332], [0.413, 10.182, 5.467], [8.28, 0.438, 8.667], [1.797, 4.926, 17.222], [4.138, 5.215, 8.13], [7.196, 8.347, 5.856], [1.401, 5.424, 10.257], [7.627, 8.228, 11.66], [0.8, 10.407, 10.118], [0.624, 0.262, 11.706], [1.507, 9.192, 9.301], [5.77, 4.216, 12.568], [1.435, 9.415, 7.707], [3.192, 10.084, 5.819], [8.231, 4.339, 5.166], [9.859, 1.277, 11.86], [5.116, 2.912, 7.593], [6.744, 0.899, 8.382], [8.409, 6.772, 9.577], [7.1, 5.345, 5.848], [7.702, 2.66, 6.894], [7.386, 6.855, 8.352], [3.027, 9.0, 9.838], [7.171, 6.848, 5.168], [1.377, 3.846, 10.051], [5.008, 5.706, 9.42], [3.242, 1.755, 11.44], [7.879, 3.08, 11.353], [4.304, 9.973, 9.628], [8.43, 6.904, 11.202], [7.083, 9.557, 10.918], [1.708, 10.411, 6.451], [7.702, 8.119, 7.385], [9.097, 1.572, 5.078], [4.768, 8.488, 13.994], [1.716, 7.946, 17.355], [4.488, 10.1, 8.048], [6.295, 1.896, 7.191], [0.754, 7.824, 9.649], [2.035, 0.943, 12.176], [5.653, 8.899, 5.874], [4.717, 10.113, 6.439], [10.487, 3.394, 6.381], [2.594, 3.142, 10.878], [3.517, 6.592, 12.106], [4.067, 6.083, 10.676], [5.057, 6.358, 23.039], [3.755, 6.397, 18.166], [0.294, 8.529, 14.349], [6.496, 9.861, 21.512], [10.579, 2.736, 17.77], [9.735, 4.65, 17.52], [9.777, 8.334, 18.214], [7.845, 1.183, 18.887], [2.937, 8.245, 18.961], [7.333, 10.432, 14.717], [4.378, 4.562, 15.642], [9.152, 6.288, 19.285], [2.616, 6.36, 22.987], [1.246, 2.86, 21.507], [10.308, 9.86, 23.038], [5.381, 1.111, 21.221], [6.681, 6.342, 19.396], [2.119, 1.432, 15.528], [9.594, 0.783, 17.899], [10.63, 8.11, 21.224], [6.074, 0.893, 13.541], [5.382, 8.109, 21.225], [1.995, 7.163, 12.004], [10.632, 4.611, 21.223], [0.398, 9.809, 17.37], [2.616, 2.861, 22.98], [3.73, 7.961, 15.133], [9.162, 4.609, 22.616], [6.499, 2.86, 21.517], [8.021, 4.6, 18.881], [10.308, 6.36, 23.038], [7.836, 7.943, 18.901], [4.027, 9.862, 18.731], [5.382, 4.609, 21.224], [2.657, 1.108, 21.025], [6.923, 4.399, 17.192], [1.247, 6.361, 21.512], [2.616, 9.864, 22.985], [3.91, 4.608, 22.613], [7.867, 2.863, 22.994], [7.91, 4.606, 21.032], [4.406, 7.843, 12.567], [2.85, 4.67, 18.975], [10.616, 6.434, 17.972], [7.909, 1.116, 21.032], [1.461, 3.041, 19.292], [7.908, 8.11, 21.031], [5.057, 9.859, 23.036], [3.91, 1.108, 22.61], [6.624, 2.862, 19.364], [6.496, 6.359, 21.514], [1.44, 10.034, 15.408], [3.911, 8.108, 22.614], [7.866, 9.864, 22.985], [7.097, 9.82, 19.382], [2.66, 4.612, 21.026], [1.508, 9.759, 19.336], [9.161, 8.11, 22.614], [10.31, 2.859, 23.036], [10.63, 1.11, 21.22], [3.497, 5.466, 13.308], [1.104, 6.816, 15.084], [5.057, 2.858, 23.039], [6.785, 1.323, 17.218], [6.213, 7.956, 14.418], [3.092, 1.106, 18.833], [7.867, 6.361, 22.987], [9.092, 2.859, 19.139], [1.468, 6.319, 19.448], [2.659, 8.11, 21.03], [1.246, 9.86, 21.511], [9.162, 1.11, 22.615], [4.464, 2.055, 12.472], [2.815, 2.814, 14.228], [3.84, 1.541, 16.741], [7.4, 8.032, 16.939], [5.739, 2.564, 14.71], [0.534, 2.488, 15.833], [4.384, 3.733, 13.822], [7.797, 8.675, 15.227], [4.668, 10.096, 13.877], [4.006, 3.054, 18.786], [1.579, 1.071, 17.573], [5.553, 2.935, 17.015], [2.905, 6.264, 15.954], [9.631, 9.335, 15.824]]}, "run_times": ["melt and quench of 2 cells with the learned potential PET-MAD, 64 runs (158 atoms): 1,996 to 6,061 s each on 4 vCPUs (AMD EPYC, Intel Xeon).", "r²SCAN relaxation, 128 runs (158 atoms): 222 to 3,724 s each on 16 vCPUs (AMD EPYC, Intel Xeon).", "HSE06 single point, 4 runs (158 atoms): 370 to 707 s each on 16 vCPUs (AMD EPYC, Intel Xeon)."]}